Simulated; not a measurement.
{"formula": "CsSrRhO3", "space_group": "C2/m", "property": "band gap", "method": {"name": "HSE06, without phonons or spin–orbit coupling", "program": "dft", "known_error": "In our tests HSE06 left no gap in two magnets that are measured to have one of about 1 eV or more."}, "notes": ["The calculation keeps the crystal's symmetry, so it could miss a gap that needs orbitals or charges to order, or atoms to pair.", "Spin–orbit coupling, which is left out, can open a gap in a partly filled 4d or 5d shell.", "The remaining notes are on the crystal's structure and ground state.", "Without a U, r²SCAN can turn an insulating oxide or halide with moments into a metal.", "r²SCAN can give a metal moments that are too large, or that the real one lacks, and can choose the wrong order."], "caution": "Some of these results are doubtful; see the notes after them.", "structure": {"cell": {"a": 13.633, "b": 3.962, "c": 8.323, "beta": 105.27}, "sites": [["Cs", "4i", 0.1428, 0, 0.0647], ["Sr", "4i", 0.152, 0, 0.573], ["Rh", "4i", 0.4928, 0, 0.7023], ["O", "4i", 0.0067, 0, 0.3053], ["O", "4i", 0.345, 0, 0.6266], ["O", "4i", 0.3619, 0, 0.2368]], "relaxed_in": "r²SCAN", "starting_structure": "a calculated one from the Alexandria database"}, "values": {"band_gap_eV": 0.0}, "ground_state": {"method": "r²SCAN", "program": "dft", "energy_above_hull_meV_per_atom": 43, "band_gap_eV": 0.0, "magnetic_order": "antiferromagnetic"}, "notes_on_the_results": {"notes": ["HSE06's state is the lower of two that were found with the d or f orbitals filled differently, by 9 meV per atom.", "The remaining notes are on the crystal's structure and ground state.", "The ground state leaves out spin–orbit coupling, which is strong on Rh, and can change or remove the moments, and with them the order and any gap."]}, "run_times": {"this_property": ["HSE06 single point with band energies, 2 runs (24 atoms, 40 k-points, bands at 8 k-points, spin-polarised): 49 to 76 s each on 32 vCPUs (AMD EPYC).", "PBEsol+U single point, 4 runs (24 atoms, 8 k-points, spin-polarised): 6 to 12 s each on 4 vCPUs (AMD EPYC), summing to 37 s.", "PBEsol+U search for the lowest filling of the orbitals (24 atoms, 8 k-points, spin-polarised, light settings): 6.3 min on 4 vCPUs (AMD EPYC).", "Together these used 94 vCPU-minutes."]}}